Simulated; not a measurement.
{"material": "amorphous SiO₂/largely crystalline HfO₂ with an oxide layer of 75% Ge and 25% In", "family": "dipole layers between amorphous silica and largely crystalline hafnia", "design": {"dopant": "In", "codopant": "Ge", "share": 75}, "added_cations_1e14_per_cm2": {"Ge": 5.44, "In": 1.81}, "method": "Learned potentials made this structure. NEP89 quenched the two films, and PET-MAD relaxed them, and then, with every mass set to 25 u, melted the middle of the stack at 5000 K, held it at 3200 K for 4.5 ps, cooled it to 1400 K in 9 ps and then to 100 K, and relaxed it. r²SCAN at 500 eV (PAW, Γ point, dipole correction) then relaxed it for up to 12 steps, towards 0.12 eV/Å. Atoms tagged 0 stayed where the potentials put them, and those tagged 2 moved as one body. The undoped stacks' and crystalline oxides' values were calculated beforehand in the DFT code, with the same PAW files. A threshold shift is the vacuum step of a blank, which is the same stack with a layer of HfO₂, less this stack's.", "check_against_measurements": "This method missed its check: for six elements, differences between mean shifts were 0.32 V off, where 0.25 was allowed and predicting no change gives 0.44. That supports a large change's direction, and not its size. The other quantities are unchecked. No measured shift was compared for Ge. No measured shift was compared for In.", "limits": "There is no silicon channel, gate metal or fixed charge, and the layer was put at the interface by hand. The potentials have no explicit long-range electrostatics. PET-MAD's energies favour large dipoles more than r²SCAN's do, so it probably exaggerates differences between layers. The slab's free faces can set its gap. The melt's height is fixed by an assumed volume for each oxide, which the added thickness mostly repeats.", "note": "This is one small glass. Its step scatters from glass to glass by 0.6 to 1.2 V, depending on the layer, so only the mean of many is a prediction. A state's shares are as the DFT code divides it among the atoms, and another division would give other shares.", "zero_of_the_shifts": "The blank only adds HfO₂ to HfO₂, which should shift nothing, yet its vacuum step lies 0.26 ± 0.05 V from that of the stack with no layer, for an unknown cause. So the zero of these shifts is unsure by about that much, and those from the blank were mostly more negative than the measured ones. This layer's mean shift is negative from the blank and positive from the stack with no layer, so the calculation doesn't show which way it moves a threshold.", "threshold_shift_of_all_cells_V": {"mean": -0.107, "standard_error": 0.071, "cells": 124, "mean_from_the_stack_with_no_layer": 0.168}, "r2SCAN": {"vacuum_step_hafnia_less_silica_eV": -1.224, "slab_gap_eV": 3.442, "highest_filled_state_shares": {"Si": 0.0, "O": 0.96, "Hf": 0.04, "Ge": 0.0, "In": 0.0}, "lowest_empty_state_shares": {"Si": 0.06, "O": 0.55, "Hf": 0.01, "Ge": 0.1, "In": 0.27}, "threshold_shift_V": -0.043, "largest_force_left_eV_per_angstrom": 0.033, "dopants": {"Ge": {"effective_coordination_number": 4.04, "oxygen_bond_angstrom": 1.765, "share_of_its_oxygens_on_Si": 0.59, "share_of_its_oxygens_on_Hf": 0.36}, "In": {"effective_coordination_number": 4.27, "oxygen_bond_angstrom": 2.133, "share_of_its_oxygens_on_Si": 0.44, "share_of_its_oxygens_on_Hf": 0.56}}, "Si_O_Si_bridges": 39, "oxygens_on_one_Si": 18, "O_O_bonds": 0}, "structure_from_the_learned_potentials": {"cell_angstrom": [10.5, 10.5, 29.0], "elements": "Si O Si O O O O O O Si O O Si O O O Si O O O Si O O O Si O O O O O Si O Si Si Si Si Si Si O O O O O Si Si O O O Si O O Si O Si Si O O Si O Si O O O O Si O O O O O Si O O O O Hf O O O O Hf O O Hf O Hf Hf O O O O O Hf O Hf O Hf O Hf Hf Hf O Hf O Hf O Hf O Hf O O Hf O O Hf O Hf O O O O O O Hf Hf Hf Hf O O O O Hf O O O O O O O O O Hf O O O Ge O Ge O Ge O O O Ge In Ge O O O O O O O In Ge O O", "tags": "11010110011110111000000011111010111100011100100100101001100110111001000112222112122212121111211211121212221122211211221112111221122222221111221211111111111111111111111", "positions_angstrom": [[0.798, 0.766, 15.291], [8.654, 3.085, 12.668], [9.562, 9.841, 6.459], [0.852, 8.528, 11.58], [8.583, 8.67, 5.851], [0.716, 2.89, 12.252], [1.337, 5.174, 11.162], [3.155, 3.699, 8.014], [9.185, 4.072, 5.754], [2.906, 5.506, 11.322], [3.391, 0.787, 9.334], [10.442, 0.496, 11.335], [7.62, 8.561, 9.687], [2.905, 9.26, 7.747], [3.2, 8.891, 10.456], [5.331, 3.229, 9.72], [2.687, 9.872, 9.229], [1.441, 1.63, 7.45], [7.373, 2.01, 5.934], [2.531, 6.176, 7.464], [7.741, 3.559, 6.385], [5.068, 5.57, 7.744], [2.299, 7.861, 5.523], [6.284, 1.317, 8.205], [0.824, 1.296, 12.424], [1.554, 2.914, 9.802], [9.182, 8.96, 9.986], [6.746, 9.8, 10.386], [9.725, 3.916, 10.329], [8.574, 0.166, 7.476], [6.354, 10.202, 11.933], [7.752, 3.458, 8.041], [2.473, 8.387, 11.824], [6.684, 2.653, 9.048], [7.084, 6.327, 11.853], [8.39, 3.565, 11.14], [7.122, 0.737, 6.949], [2.515, 6.272, 5.846], [0.587, 4.054, 7.469], [2.498, 1.158, 12.339], [0.291, 4.178, 19.569], [3.546, 5.621, 9.861], [2.121, 0.061, 5.546], [1.067, 1.28, 5.881], [5.441, 6.15, 15.746], [4.037, 5.784, 5.369], [10.129, 0.573, 5.546], [1.069, 9.904, 9.371], [3.575, 5.255, 8.298], [0.416, 9.106, 6.971], [0.181, 2.11, 16.056], [7.108, 8.424, 6.55], [5.902, 7.338, 18.394], [5.492, 5.781, 6.183], [1.964, 9.177, 6.42], [7.71, 8.603, 15.675], [4.782, 0.304, 14.79], [1.657, 3.068, 8.186], [7.347, 8.009, 8.109], [0.692, 3.743, 10.901], [7.213, 7.308, 10.603], [6.373, 9.893, 6.39], [2.932, 6.871, 12.142], [6.902, 6.112, 16.392], [0.072, 9.558, 10.565], [0.985, 2.749, 5.172], [1.237, 5.369, 5.298], [7.633, 2.38, 10.354], [6.233, 7.219, 5.917], [6.572, 4.59, 5.857], [0.334, 4.105, 5.869], [7.436, 0.649, 12.692], [7.785, 2.285, 15.13], [2.324, 8.097, 22.008], [0.561, 3.163, 23.823], [4.073, 6.983, 22.295], [5.819, 5.576, 21.809], [0.87, 1.611, 20.174], [5.826, 2.952, 12.968], [7.577, 0.356, 23.76], [5.815, 0.123, 19.691], [4.069, 3.167, 23.821], [0.568, 0.354, 23.766], [4.067, 1.732, 22.296], [3.067, 9.31, 17.205], [0.573, 6.98, 22.301], [9.233, 5.436, 19.73], [7.565, 3.166, 23.819], [0.366, 6.686, 20.259], [9.631, 1.07, 18.343], [4.132, 9.375, 19.628], [0.616, 7.107, 16.065], [9.316, 4.316, 23.396], [0.447, 9.969, 16.106], [5.991, 5.681, 19.67], [2.312, 0.32, 21.811], [9.326, 10.124, 19.496], [0.925, 9.524, 19.332], [0.538, 2.515, 18.365], [2.315, 4.315, 23.396], [2.454, 0.335, 19.708], [5.817, 2.848, 22.001], [0.956, 8.586, 17.4], [4.066, 5.607, 23.762], [0.563, 1.73, 22.294], [4.08, 8.415, 23.823], [7.763, 7.746, 17.5], [9.259, 6.077, 17.762], [5.818, 4.317, 23.39], [7.573, 8.416, 23.821], [5.824, 8.1, 22.0], [3.947, 7.837, 18.319], [2.234, 1.354, 17.925], [9.316, 5.576, 21.815], [1.98, 5.541, 19.769], [6.272, 8.906, 12.865], [9.326, 9.568, 23.392], [9.327, 8.098, 22.008], [8.813, 3.3, 17.542], [3.944, 2.714, 16.251], [9.515, 8.63, 18.062], [0.578, 8.412, 23.828], [2.13, 6.999, 18.354], [3.567, 4.238, 17.31], [3.921, 0.794, 16.575], [7.568, 1.732, 22.29], [5.826, 9.565, 23.391], [7.676, 6.81, 20.138], [9.667, 4.656, 15.258], [5.821, 0.323, 21.809], [7.564, 5.608, 23.768], [7.573, 6.983, 22.295], [4.07, 0.356, 23.764], [2.314, 2.844, 22.011], [9.322, 0.322, 21.805], [2.31, 5.572, 21.813], [4.15, 1.398, 20.23], [3.578, 4.22, 12.165], [4.027, 6.47, 20.058], [2.863, 3.912, 19.086], [0.567, 5.605, 23.773], [2.325, 9.565, 23.396], [7.406, 1.416, 20.098], [9.315, 2.85, 22.003], [7.544, 4.31, 19.786], [5.069, 4.526, 13.109], [7.6, 4.934, 11.265], [6.893, 8.023, 14.244], [0.161, 0.837, 13.812], [7.371, 2.203, 13.43], [5.43, 4.243, 18.284], [1.28, 4.454, 17.104], [5.327, 7.477, 14.832], [3.583, 0.217, 13.521], [6.978, 2.742, 18.468], [9.169, 3.09, 15.848], [5.54, 5.963, 12.251], [5.574, 1.023, 17.859], [2.923, 9.149, 13.178], [5.038, 4.841, 14.816], [4.881, 0.456, 12.023], [7.779, 6.816, 13.257], [4.156, 6.171, 16.786], [4.057, 1.998, 10.758], [0.018, 5.573, 16.522], [7.39, 9.453, 19.003], [2.404, 0.814, 15.016]]}, "structure_after_r2SCAN": {"cell_angstrom": [10.5, 10.5, 29.0], "elements": "Si O Si O O O O O O Si O O Si O O O Si O O O Si O O O Si O O O O O Si O Si Si Si Si Si Si O O O O O Si Si O O O Si O O Si O Si Si O O Si O Si O O O O Si O O O O O Si O O O O Hf O O O O Hf O O Hf O Hf Hf O O O O O Hf O Hf O Hf O Hf Hf Hf O Hf O Hf O Hf O Hf O O Hf O O Hf O Hf O O O O O O Hf Hf Hf Hf O O O O Hf O O O O O O O O O Hf O O O Ge O Ge O Ge O O O Ge In Ge O O O O O O O In Ge O O", "tags": "11010110011110111000000011111010111100011100100100101001100110111001000112222112122212121111211211121212221122211211221112111221122222221111221211111111111111111111111", "positions_angstrom": [[0.67, 0.509, 15.192], [8.609, 2.864, 12.658], [9.562, 9.841, 6.459], [0.776, 8.484, 11.522], [8.583, 8.67, 5.851], [0.682, 2.845, 12.259], [1.275, 5.118, 11.096], [3.155, 3.699, 8.014], [9.185, 4.072, 5.754], [2.84, 5.442, 11.278], [3.38, 0.752, 9.36], [10.391, 0.497, 11.242], [7.588, 8.484, 9.687], [2.905, 9.26, 7.747], [3.141, 8.811, 10.427], [5.312, 3.237, 9.694], [2.664, 9.845, 9.233], [1.441, 1.63, 7.45], [7.373, 2.01, 5.934], [2.531, 6.176, 7.464], [7.741, 3.559, 6.385], [5.068, 5.57, 7.744], [2.299, 7.861, 5.523], [6.284, 1.317, 8.205], [0.758, 1.239, 12.379], [1.557, 2.873, 9.795], [9.126, 8.956, 9.958], [6.62, 9.646, 10.357], [9.691, 3.773, 10.314], [8.574, 0.166, 7.476], [6.211, 10.033, 11.895], [7.752, 3.458, 8.041], [2.387, 8.298, 11.776], [6.667, 2.656, 9.034], [7.073, 6.234, 11.847], [8.375, 3.438, 11.159], [7.122, 0.737, 6.949], [2.515, 6.272, 5.846], [0.587, 4.054, 7.469], [2.424, 1.09, 12.314], [0.115, 3.773, 19.472], [3.525, 5.626, 9.85], [2.121, 0.061, 5.546], [1.067, 1.28, 5.881], [5.292, 5.894, 15.642], [4.037, 5.784, 5.369], [10.129, 0.573, 5.546], [1.046, 9.881, 9.339], [3.575, 5.255, 8.298], [0.416, 9.106, 6.971], [0.032, 1.826, 15.984], [7.108, 8.424, 6.55], [5.703, 7.0, 18.304], [5.492, 5.781, 6.183], [1.964, 9.177, 6.42], [7.439, 8.445, 15.698], [4.685, 0.123, 14.713], [1.657, 3.068, 8.186], [7.347, 8.009, 8.109], [0.659, 3.668, 10.888], [7.268, 7.188, 10.583], [6.373, 9.893, 6.39], [2.849, 6.786, 12.12], [6.754, 5.851, 16.283], [0.025, 9.539, 10.515], [0.985, 2.749, 5.172], [1.237, 5.369, 5.298], [7.581, 2.309, 10.337], [6.233, 7.219, 5.917], [6.572, 4.59, 5.857], [0.334, 4.105, 5.869], [7.34, 0.448, 12.619], [7.616, 2.032, 15.051], [2.133, 7.652, 21.873], [0.37, 2.719, 23.688], [3.882, 6.539, 22.16], [5.628, 5.132, 21.674], [0.656, 1.177, 20.042], [5.764, 2.803, 12.787], [7.386, -0.088, 23.625], [5.642, -0.275, 19.585], [3.878, 2.723, 23.687], [0.377, -0.09, 23.631], [3.876, 1.288, 22.162], [2.921, 8.993, 17.093], [0.382, 6.536, 22.167], [9.043, 5.009, 19.589], [7.374, 2.722, 23.684], [0.163, 6.273, 20.12], [9.438, 0.72, 18.19], [3.951, 8.996, 19.526], [0.42, 6.812, 15.907], [9.124, 3.871, 23.262], [0.302, 9.677, 15.939], [5.795, 5.309, 19.541], [2.12, -0.125, 21.677], [9.177, 9.792, 19.37], [0.752, 9.148, 19.184], [0.376, 2.144, 18.26], [2.124, 3.871, 23.262], [2.282, -0.06, 19.58], [5.626, 2.403, 21.867], [0.777, 8.276, 17.235], [3.875, 5.162, 23.628], [0.372, 1.285, 22.16], [3.888, 7.971, 23.688], [7.585, 7.43, 17.449], [9.098, 5.747, 17.654], [5.627, 3.872, 23.256], [7.382, 7.971, 23.686], [5.633, 7.655, 21.865], [3.75, 7.482, 18.194], [2.063, 0.987, 17.81], [9.125, 5.131, 21.681], [1.787, 5.169, 19.624], [6.078, 8.745, 12.83], [9.135, 9.124, 23.257], [9.136, 7.653, 21.873], [8.657, 2.99, 17.467], [3.779, 2.409, 16.157], [9.348, 8.326, 17.905], [0.387, 7.968, 23.694], [1.932, 6.667, 18.221], [3.392, 3.938, 17.176], [3.78, 0.489, 16.502], [7.377, 1.287, 22.156], [5.635, 9.121, 23.257], [7.502, 6.402, 19.989], [9.505, 4.351, 15.15], [5.63, -0.121, 21.674], [7.373, 5.164, 23.634], [7.382, 6.538, 22.161], [3.879, -0.088, 23.63], [2.123, 2.399, 21.876], [9.131, -0.122, 21.67], [2.118, 5.127, 21.678], [3.97, 1.007, 20.09], [3.524, 4.118, 12.055], [3.826, 6.075, 19.92], [2.664, 3.535, 18.925], [0.376, 5.16, 23.638], [2.134, 9.121, 23.262], [7.229, 1.022, 19.982], [9.124, 2.406, 21.868], [7.333, 3.912, 19.674], [5.031, 4.387, 12.983], [7.652, 4.833, 11.356], [6.7, 7.886, 14.228], [0.06, 0.685, 13.711], [7.264, 2.003, 13.338], [5.251, 3.903, 18.142], [1.114, 4.182, 17.004], [5.152, 7.232, 14.747], [3.48, 0.099, 13.454], [6.804, 2.365, 18.354], [9.016, 2.803, 15.775], [5.512, 5.837, 12.16], [5.43, 0.676, 17.761], [2.821, 9.038, 13.135], [4.938, 4.586, 14.694], [4.776, 0.341, 11.977], [7.69, 6.75, 13.268], [3.988, 5.873, 16.65], [4.057, 1.988, 10.755], [-0.148, 5.282, 16.408], [7.232, 9.065, 18.938], [2.275, 0.575, 14.947]]}, "run_times": ["melt and quench of 2 cells with the learned potential PET-MAD, 64 runs (167 atoms): 2,345 to 8,513 s each on 4 vCPUs (AMD EPYC, Intel Xeon).", "r²SCAN relaxation, 126 runs (167 atoms): 116 to 744 s each on 16 vCPUs (AMD EPYC, Intel Xeon).", "HSE06 single point, 4 runs (167 atoms): 436 to 985 s each on 16 vCPUs (AMD EPYC, Intel Xeon).", "r²SCAN relaxation (167 atoms): 988 s on 16 vCPUs (Intel Xeon)."]}